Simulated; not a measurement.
{"formula": "Nd2Zn15Ge2", "space_group": "R-3m", "property": "relaxed structure and formation energy", "method": {"name": "r²SCAN", "program": "our DFT code", "known_error": "On compounds of trivalent lanthanides with 4f in the core in our tests, it missed measured volumes by 1.5% and five formation enthalpies by 0.1 eV per atom on average. Its competing phases and elements may have used any of our builds. Put on one zero, their energies agreed within 0.13 meV per atom in nine of ten, but about one magnetic run in fifty ended in another state."}, "notes": ["A learned potential took the relaxation's first steps, and DFT finished it. No distortion of lower symmetry was looked for, except any that an order of spins or orbitals brings, so the crystal may be unstable against one.", "The hull is built from a list of measured and predicted phases of these elements, in the same method. Most of those were relaxed by a learned potential and then loosely by DFT, which in a few left the potential's cell as it was.", "The states at the Fermi level are averaged over about 0.1 eV.", "A label such as Zn1 counts that element's sites, in the structure's order.", "The formation energy is relative to double hcp Nd, hcp Zn and diamond Ge.", "Our list of phases has no other structure of this formula, so none was compared.", "Nd is calculated as trivalent, with its 4f electrons held in the core, so their moment and levels are left out. Its PAW file is pslibrary's, regenerated with an added f projector that was set by agreement with VASP.", "Holding 4f in the core leaves false steps in formation energy from one lanthanide to the next. The energy above the hull mostly cancels these steps. A frozen 4f shell overstates the lanthanides' contraction."], "values": {"formation_energy_eV_per_atom": -0.233, "energy_above_hull_meV_per_atom": 74, "band_gap_eV": 0.0, "states_at_fermi_level_per_eV_per_atom": 0.23, "unenhanced_sommerfeld_coefficient_mJ_per_K2_per_mol_of_atoms": 0.55, "density_g_per_cm3": 7.57, "volume_Å3_per_atom": 16.33, "magnetic_order_without_4f_moments": "none", "dimensions_of_bonding": 3, "is_polar": false, "nearest_neighbours_Å": {"Ge–Ge": 2.51, "Zn–Zn": 2.56, "Nd–Ge": 2.99}, "neighbours": {"Nd": "1 Ge at 2.99 Å and 18 Zn at 3.16 to 3.41 Å", "Zn1": "8 Zn (4 at 2.57 and 4 at 2.71 Å), 2 Ge at 2.79 Å and 2 Nd at 3.39 Å [icosahedron]", "Zn2": "8 Zn at 2.57 to 2.88 Å, 2 Ge at 3.14 Å and 2 Nd at 3.16 Å", "Zn3": "8 Zn at 2.56 to 2.71 Å, 1 Ge at 2.92 Å and 3 Nd (1 at 3.26, 1 at 3.39 and 1 at 3.41 Å) [distorted icosahedron]", "Ge": "1 Ge at 2.51 Å, 12 Zn (3 at 2.79, 3 at 2.92 and 6 at 3.14 Å) and 1 Nd at 2.99 Å"}, "lowest_mixture_of_other_formulas": [{"formula": "NdZn11", "space_group": "I4_1/amd", "share_of_atoms": 0.711, "formation_energy_eV_per_atom": -0.259, "structure_is_from": "the Materials Project"}, {"formula": "Nd2Zn6Ge3", "space_group": "P-62m", "share_of_atoms": 0.253, "formation_energy_eV_per_atom": -0.484, "structure_is_from": "the Materials Project"}, {"formula": "Ge", "share_of_atoms": 0.036}], "energy_above_that_mixture_meV_per_atom": 74}, "measured": ["Measured at an unlisted temperature: a = 9.057 Å and c = 13.262 Å (Demchenko, Polish Journal of Chemistry 75, 153, 2001; COD 1525864). The relaxed volume is 1.2% smaller. In the measured cell, the relaxed fractional coordinates put every atom within 0.17 Å of its measured place. One Nd atom's nearest Ge in the measured crystal lies at 3.29 Å, and in the relaxed one those two lie 2.99 Å apart. One Zn atom's 2 nearest Ge in the measured crystal lie at a mean of 2.95 Å, and in the relaxed one the same atoms lie at a mean of 3.14 Å. Either the calculation or the measurement may be at fault, since published coordinates are often much less sure than the cell.", "Measured: volume 16.53 Å³/atom (diffraction)."], "structure": {"cell": {"a": 9.184, "c": 12.744}, "sites": [["Nd", "6c", 0, 0, 0.3331], ["Zn", "9d", 0.5, 0, 0.5], ["Zn", "18f", 0.3132, 0, 0], ["Zn", "18h", 0.1603, 0.8397, 0.4919], ["Ge", "6c", 0, 0, 0.0986]], "relaxed_in": "r²SCAN", "before_relaxation": {"source": "a measured one from the Crystallography Open Database", "space_group": "R-3m", "cell": {"a": 9.057, "c": 13.262}, "sites": [["Nd", "6c", 0, 0, 0.342], ["Zn", "9d", 0.5, 0, 0.5], ["Zn", "18f", 0.295, 0, 0], ["Zn", "18h", 0.1647, 0.8353, 0.4843], ["Ge", "6c", 0, 0, 0.094]]}}, "notes_on_the_results": {"notes": ["The relaxed crystal is itself among the listed phases, one from the Materials Project, and the Materials Project or the COD lists a sample in its space group.", "No lower state came from starting with parallel spins.", "Its electrons could fill whole bands, but these overlap the next by at least 0.77 eV."]}, "run_times": {"relaxation_and_ground_state": ["The learned potential PET-OMat, first guess at the structure, which DFT may not use (19 atoms): 8 s on 4 vCPUs (Intel Xeon).", "Our DFT code, r²SCAN single point, 5 runs (19 atoms): from 13 s (108 k-points, light settings) to 36 s (108 k-points, spin-polarised, light settings) on 4 vCPUs (Intel Xeon), summing to 2.0 min.", "Our DFT code, r²SCAN relaxation (19 atoms, 112 k-points, 7 steps): 46 s on 4 vCPUs (Intel Xeon 6975P-C).", "Our DFT code, r²SCAN single point with band energies (19 atoms, 175 k-points, bands at 100 k-points): 11 s on 16 vCPUs (AMD EPYC 9R45).", "Together these used 15 vCPU-minutes."]}}